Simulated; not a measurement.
{"formula": "SrEu(CN2)I2", "space_group": "Cm", "property": "Bader charges", "method": {"name": "r²SCAN, with Bader's analysis of the density", "program": "our DFT code", "known_error": "In our tests on over 100 crystals, our DFT code's and VASP's mean charges of an element differed by 0.01 e in the median, and by about 0.3 e at most, in perchlorates, where our DFT code's match a calculation with all the electrons."}, "notes": ["A Bader charge is not an oxidation state: in a salt it's usually smaller, and in an alloy it also counts how the atoms share the space.", "Our own script averages the atoms' charges, and gives any maximum of the density on a bond between two like atoms of a non-metal or metalloid to those atoms.", "The values leave out spin–orbit coupling.", "The remaining notes are on the crystal's structure and ground state.", "r²SCAN can make the volume of a compound of divalent Eu 5% too small.", "r²SCAN puts europium's filled 4f states too high, so the real gap may be much wider than r²SCAN's.", "With spin–orbit coupling a gap in r²SCAN is usually too narrow, so it needn't be nearer the real one than the gap without.", "r²SCAN can choose the wrong magnetic order, or give one to a crystal that really has none."], "caution": "The crystal's structure or ground state is in some doubt; see the notes after the results.", "structure": {"cell": {"a": 9.66, "b": 4.337, "c": 9.756, "beta": 95.38}, "sites": [["Sr", "2a", 0, 0, 0], ["Eu", "2a", 0.3721, 0, 0.6687], ["C", "2a", 0.6855, 0, 0.8323], ["N", "2a", 0.5667, 0, 0.8683], ["N", "2a", 0.8044, 0, 0.7966], ["I", "2a", 0.0566, 0, 0.5108], ["I", "2a", 0.3159, 0, 0.1628]], "relaxed_in": "r²SCAN", "starting_structure": "a calculated one from the Open Quantum Materials Database"}, "values": {"mean_charges_e": {"Sr": 1.59, "Eu": 1.55, "C": 1.7, "N": -1.66, "I": -0.76}, "mean_basin_volumes_Å3": {"Sr": 19.8, "Eu": 21.8, "C": 7.3, "N": 18.8, "I": 56.3}}, "ground_state": {"method": "r²SCAN", "program": "our DFT code", "energy_above_hull_meV_per_atom": 1, "magnetic_order": "ferromagnetic", "kind_of_order_is_decided_in_this_method": false}, "notes_on_the_results": {"notes": ["The basins leave out 2% of the cell, where the density is under 0.001 electrons per bohr³.", "The remaining notes are on the crystal's structure and ground state.", "The crystal's relaxation moved far from the starting structure.", "The magnetic order is undecided, since the lowest states are too close to rank with confidence.", "The gap depends on the order: in r²SCAN and on the same k-points, another state, with opposed spins and no net moment, has a gap that is 0.07 eV wider."]}, "run_times": {"this_property": ["Our DFT code, r²SCAN single point with Bader charges (7 atoms, 192 k-points, spin-polarised): 3.0 min on 4 vCPUs (Intel Xeon)."]}}